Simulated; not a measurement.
{"formula": "Mg2Ru2Ge", "space_group": "P4/mbm", "property": "magnetic moments under pressure", "method": {"name": "r²SCAN, from cells of slightly less and more volume with the shape and atoms relaxed, at 0 K", "program": "dft", "known_error": "In our tests of r²SCAN on three strongly magnetic metals, the net moment's fall with pressure was within 12% of the measured one in two of them, but three times too small in YFe₂, and in 29 crystals whose d ln m/d ln V was 1 or more, another meta-GGA found no magnetic order in half, and typically differed by a factor of two in the rest."}, "caution": "The crystal's structure or ground state is in some doubt; see the notes after the results.", "values": {"log_moment_slope_with_log_volume": 3.19, "hydrostatic_bulk_modulus_GPa": 116}, "structure": {"cell": {"a": 6.235, "c": 4.278}, "sites": [["Mg", "4g", 0.1654, 0.6654, 0], ["Ru", "4h", 0.3595, 0.8595, 0.5], ["Ge", "2b", 0, 0, 0.5]], "relaxed_in": "r²SCAN", "starting_structure": "a calculated one from the Open Quantum Materials Database"}, "ground_state": {"method": "r²SCAN", "program": "dft", "energy_above_hull_meV_per_atom": 27, "magnetic_order": "ferromagnetic", "kind_of_order_is_decided_in_this_method": false}, "notes_on_the_results": {"notes": ["With 2% less and more volume (steps of 0.02 in ln V), and the shape and atoms relaxed, in the same magnetic order, the pressure changes by +2.41 and −2.22 GPa, which is a bulk modulus of 116 GPa. Each 1% of volume changes a by 0.20% and c by 0.61%.", "The integral of the spin density's size, which is 0.16 μB per atom, changes by −6.34% when squeezed and by +6.42% when stretched, so d ln m/d ln V is 3.19. The net moment changes by −0.035 and +0.034 μB per formula unit.", "The remaining notes are on the crystal's structure and ground state.", "The magnetic order is undecided, since the lowest states are too close to rank with confidence. DFT often gives a metal weak moments that the real one lacks, so this one's may not be real."]}, "run_times": {"this_property": ["r²SCAN relaxation in a fixed cell, 7 runs (10 atoms, 512 k-points, spin-polarised): from 13 s (1 step) to 22 s (3 steps) on 16 vCPUs (AMD EPYC), summing to 2.1 min."]}}